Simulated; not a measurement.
{"subject": "InGaZnO₄ with B on 6.25% of the Ga sites (7.7×10²⁰ cm⁻³)", "series": ["Dopants on 6.25% of the Ga sites of InGaZnO₄ (7.7×10²⁰ cm⁻³)", "B on Ga in InGaZnO₄"], "host": {"name": "InGaZnO₄", "space_group": "R3m", "conventional_vectors_ang": {"a": [-1.655, 2.867, 0.0], "b": [3.311, 0.0, 0.0], "c": [0.0, 0.0, -25.765]}, "about": "Its lattice was relaxed beforehand in our DFT code, with r²SCAN. It's a crystal with its Ga and Zn in separate layers. Real IGZO has those mixed, and in transistors is mostly amorphous.", "conduction_edge_at": "Γ", "valence_edge_at": "0.33 of the way from Γ to Z"}, "cell": {"about": "One neutral dopant in a periodic cell with the undoped lattice, so the dopants form an ordered array, all of them substitutional, with no pairs, clusters or compensating defects. It doesn't show whether so much can be dissolved, or how much of it would be active in a real sample. In particular, one neutral dopant can't form a negative DX centre by taking another's electron.", "formula": "Zn16In16Ga15O64B", "nearest_dopants_apart_ang": 11.5, "vectors_ang": [[-6.621, 3.823, 8.588], [6.621, 3.823, 8.588], [0.0, 7.646, -8.588]]}, "structure": {"method": "r²SCAN in VASP 6.6.1 (our patched build), on a k-mesh of 3×3×3, through Γ, with our own optimiser. PBEsol first relaxed 6 starts with no symmetry in a cell of 63 atoms: the dopant on its site, with its neighbours moved out or in, with a bond broken in either of two ways, and shaken. r²SCAN then relaxed the lowest few there, each with the symmetry that it nearly had, and the best once more with no symmetry and a bond stretched. The lowest, and up to three others that might be lower at this concentration, were then relaxed in this cell. A form with less symmetry is taken only if it's lower by about 0.03 eV. In r²SCAN, a dopant whose valence differs from the replaced atom's began with a moment, and unless one is given lost it, or was lower without it. A hybrid's own relaxation, which wasn't run, might trap a carrier that this leaves free.", "site": "Ga site, beside 5 O", "point_group": "3m", "keeps_the_site's_symmetry": true, "dopant's_move_ang": 0.46, "atoms'_largest_offset_from_that_point_group_ang": 0.003, "bonds_ang": ["O 1.478", "O 1.549", "O 1.549", "O 1.549", "O 3.286"], "the_replaced_atom's_bonds_ang": ["O 1.911", "O 1.911", "O 1.911", "O 1.954", "O 1.971"], "atoms_near_the_dopant_ang": ["B 0.000 0.000 0.000", "O 0.000 -0.001 1.478", "O -1.273 0.735 -0.489", "O 0.000 -1.470 -0.489", "O 1.273 0.735 -0.489", "Ga -1.601 -2.756 -0.453", "Ga 1.600 -2.756 -0.453", "Ga 1.587 2.765 -0.453", "Ga -1.587 2.765 -0.453", "Ga -3.188 -0.008 -0.453", "Ga 3.188 -0.008 -0.453", "In -1.660 0.959 2.648", "In 1.661 0.959 2.648", "In 0.000 -1.918 2.652", "O 0.000 0.000 -3.286", "O 1.640 2.790 1.478", "O -1.595 -2.814 1.479", "O -1.640 2.790 1.478", "O -3.235 0.026 1.479", "O 1.595 -2.814 1.479", "O 3.235 0.026 1.479", "Zn -1.631 0.941 -3.035", "Zn 0.000 -1.883 -3.035", "Zn 1.631 0.941 -3.035", "O -3.302 -1.906 -0.461", "O 3.302 -1.906 -0.461", "O 0.000 3.814 -0.462", "O -1.604 -2.839 -2.387", "O 1.604 -2.839 -2.387", "O 1.658 2.809 -2.387", "O -1.658 2.809 -2.387", "O -3.261 0.031 -2.387", "O 3.261 0.031 -2.387", "O 0.000 1.911 3.650", "O 1.655 -0.955 3.652", "O -1.655 -0.955 3.652"], "other_forms": [{"energy_over_it_eV": 0.3, "site": "Ga site, beside 5 O", "point_group": "3m", "keeps_the_site's_symmetry": true, "dopant's_move_ang": 0.48, "bonds_ang": ["O 1.501", "O 1.548", "O 1.548", "O 1.548", "O 2.749"]}]}, "lattice_strain": {"method": "r²SCAN in VASP 6.6.1 (our patched build): the doped cell's stress, less the undoped cell's and corrected for the plane waves' cutoff and the forces left on its atoms, over the host's stiffness. This is the strain that would free the cell, to first order, averaged over the dopant's orientations. It includes the free carriers' own effect. The bands below are at the undoped lattice, and the gap's further change is the undoped host's under this strain, in r²SCAN.", "known_error": "Against measured lattices, for 17 dopants in Si, Ge, diamond, GaAs, GaSb and two oxides, the median error in the strain over the dopants' density was 0.25 Å³, or 9%, with every sign right, which passed our check. In those oxides, Nb's in SrTiO₃ was 1% too large, and Sn's in In₂O₃ 37% too small. It has no layered host.", "mean_linear_strain_percent": -0.296, "by_axis_percent": {"across c": -0.473, "along c": 0.058}, "linear_strain_over_the_dopants'_density_ang3": -3.86, "gap's_further_change_eV": 0.025}, "bands": {"method": "Each method is a self-consistent run in VASP 6.6.1 (our patched build) on the structure above, with a Gaussian smearing of 0.08 eV and no spin–orbit coupling. Our own script unfolds its orbitals by projecting them on the host's Bloch states. A doped cell's band edge is where most of the weight of the host's edge state has gone, so the dopant's own states may lie in the gap beyond it. Where the dopant splits degenerate states, an edge or valley is the mean of those that fold onto one k-point of the cell. Changes are from the same cell with no dopant, and an edge's own shift is against the mean potential at the cores of the host's atoms beyond the dopant's neighbours. A share on an atom is that of the weight within all the atoms' spheres. Carriers count as free where over half of their orbital (or 35%, if that gives a whole number of them) lies on the host's few states nearest the edge, or nearly all on its nearest dozen, and the edge itself holds some. Two filled orbitals that share one such state evenly count as one. The plane waves reach 430 eV, with the PAW files B_GW, Ga_d_GW, In_d_GW, O_GW and Zn_GW. The array folds host states near the conduction edge onto each other, and the dopant's self-consistent potential mixes them. The scattering potential is the root-mean-square matrix element between those that first become nearly level, about 1.09 eV from the edge and 0.60 Å⁻¹ apart, times the cell's volume. Where a second band is nearly level at the same wavevector, the mean includes the element with it too, which may be zero by symmetry. In the Born approximation the rate of scattering between them goes as its square. It isn't a mobility, and says nothing of scattering between other states. It's left out where the dopant mixes them strongly with further levels. Levels are from the doped cell's valence edge, and their ranges are over the k-points that were run. The dopant's own are the states with over a quarter of their weight on it, within the energies that were looked at. For these levels, an edge that isn't well defined is taken as the undoped cell's, aligned by the potential at the cores, or, in a cell with no free carriers or partly filled band, as its lowest empty level, if that is higher.", "known_error": "For 11 isovalent dopants in tetrahedral hosts and In₂O₃, HSE06's change of gap, with the lattice free, always had the measured sign, and a median error of 0.02 eV, or 18% (15 to 34% in the meta-GGAs). It missed our check on the differences between one host's dopants. In our tests on F in ZnO and Al in Si, a cutoff of 620 eV with finer grids moved the meta-GGAs' change of gap, Fermi level and mass by at most 1%. For Al in 54 atoms of Si, a finer k-mesh moved HSE06's by 3%, 1% and under 1%. The array's shape matters. For 147 dopants in two shapes of cell, scaled to one concentration, r²SCAN's change of gap differed by a median of 0.012 eV (28% of it), and for one in ten by over 0.04 eV, or more than its own size. ", "r²SCAN, a meta-GGA": {"k_mesh": "3×3×3, through Γ", "spin": "It was run without spin.", "outcome": "It gives no free carriers.", "undoped_gap_eV": 1.746, "conduction_edge": {"shift_eV": -0.018, "weight_kept_percent": 95, "on_the_dopant_percent": 0.5}, "valence_edge": {"note": "It isn't well defined, since the dopant spreads its weight over levels that lie well apart.", "split_between": [{"shift_eV": -0.149, "weight_percent": 58}, {"shift_eV": 0.253, "weight_percent": 32}]}, "gap_between_the_cell's_filled_and_empty_bands_at_the_k_points_run_eV": 1.471, "conduction_band_at_the_level_that_one_electron_for_each_dopant_would_reach": {"slope_over_the_undoped_band's": 0.99, "with_only_the_seven_nearest_put_down_to_the_array": 0.99, "with_the_array's_own_slowing": 0.99, "weight_kept_percent": 94, "on_the_dopant_percent": 0.4, "on_the_replaced_atom_when_undoped_percent": 1.0}, "scattering_potential_for_electrons_eV_ang3": 22.0, "impurity_bands_in_the_gap": [{"mean_eV": 0.23, "range_eV": [0.2, 0.26], "filled_percent": 100, "on_the_dopant_percent": 0, "on_its_neighbours_percent": 28, "can_hold_electrons": 4}], "energies_looked_at_eV": [-1.3, 5.2]}, "TASK, a meta-GGA made for band gaps": {"k_mesh": "3×3×3, through Γ", "spin": "It was run without spin.", "outcome": "It gives no free carriers.", "undoped_gap_eV": 2.672, "conduction_edge": {"shift_eV": -0.034, "weight_kept_percent": 95, "on_the_dopant_percent": 0.5}, "valence_edge": {"note": "It isn't well defined, since the dopant spreads its weight over levels that lie well apart.", "split_between": [{"shift_eV": -0.155, "weight_percent": 60}, {"shift_eV": 0.304, "weight_percent": 31}]}, "gap_between_the_cell's_filled_and_empty_bands_at_the_k_points_run_eV": 2.331, "conduction_band_at_the_level_that_one_electron_for_each_dopant_would_reach": {"slope_over_the_undoped_band's": 0.99, "with_only_the_seven_nearest_put_down_to_the_array": 0.99, "with_the_array's_own_slowing": 0.98, "weight_kept_percent": 94, "on_the_dopant_percent": 0.5, "on_the_replaced_atom_when_undoped_percent": 1.1}, "scattering_potential_for_electrons_eV_ang3": 20.0, "impurity_bands_in_the_gap": [{"mean_eV": 0.28, "range_eV": [0.26, 0.31], "filled_percent": 100, "on_the_dopant_percent": 0, "on_its_neighbours_percent": 28, "can_hold_electrons": 4}], "energies_looked_at_eV": [-1.3, 6.1]}, "LAK, a meta-GGA made for gaps and bonding": {"k_mesh": "3×3×3, through Γ", "spin": "It was run without spin.", "outcome": "It gives no free carriers.", "undoped_gap_eV": 1.978, "conduction_edge": {"shift_eV": -0.026, "weight_kept_percent": 96, "on_the_dopant_percent": 0.5}, "valence_edge": {"note": "It isn't well defined, since the dopant spreads its weight over levels that lie well apart.", "split_between": [{"shift_eV": -0.153, "weight_percent": 58}, {"shift_eV": 0.267, "weight_percent": 32}]}, "gap_between_the_cell's_filled_and_empty_bands_at_the_k_points_run_eV": 1.681, "conduction_band_at_the_level_that_one_electron_for_each_dopant_would_reach": {"slope_over_the_undoped_band's": 1.0, "with_only_the_seven_nearest_put_down_to_the_array": 0.99, "with_the_array's_own_slowing": 0.99, "weight_kept_percent": 94, "on_the_dopant_percent": 0.4, "on_the_replaced_atom_when_undoped_percent": 1.0}, "scattering_potential_for_electrons_eV_ang3": 22.0, "impurity_bands_in_the_gap": [{"mean_eV": 0.24, "range_eV": [0.22, 0.27], "filled_percent": 100, "on_the_dopant_percent": 0, "on_its_neighbours_percent": 28, "can_hold_electrons": 4}], "energies_looked_at_eV": [-1.3, 5.5]}, "no_result": {"HSE06": "It wasn't run in this cell."}, "agreement": "The methods agree on the number of free carriers."}, "run_times": ["PBEsol relaxation of a doped cell in VASP, 6 runs (63 atoms): 787 to 1,992 s each on 8 vCPUs (AMD EPYC).", "r²SCAN relaxation of a doped cell in VASP, 7 runs (63 to 112 atoms): 2,117 to 9,665 s each on 32 vCPUs (AMD EPYC, Intel Xeon).", "r²SCAN bands of the doped cell in VASP (112 atoms): 3,156 s on 32 vCPUs (AMD EPYC).", "r²SCAN bands of the undoped cell in VASP (112 atoms): 1,329 s on 32 vCPUs (Intel Xeon).", "TASK bands of the doped cell in VASP (112 atoms): 5,074 s on 32 vCPUs (AMD EPYC).", "TASK bands of the undoped cell in VASP (112 atoms): 3,031 s on 32 vCPUs (AMD EPYC).", "LAK bands of the doped cell in VASP (112 atoms): 2,364 s on 32 vCPUs (Intel Xeon).", "LAK bands of the undoped cell in VASP (112 atoms): 1,080 s on 32 vCPUs (Intel Xeon).", "r²SCAN stress of the doped cell in VASP (112 atoms): 3,573 s on 32 vCPUs (Intel Xeon).", "r²SCAN stress of the undoped cell in VASP (112 atoms): 1,818 s on 32 vCPUs (AMD EPYC)."]}